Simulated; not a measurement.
{"formula": "Zr6FeCu", "space_group": "I4/mmm", "property": "relaxed structure and formation energy", "method": {"name": "r²SCAN", "program": "dft", "known_error": "On magnetic metals in our tests, it missed measured formation enthalpies by 0.08 eV per atom and volumes by 2% on average. Its competing phases and elements may have used any of our builds. Put on one zero, their energies agreed within 0.13 meV per atom in nine of ten, but about one magnetic run in fifty ended in another state."}, "notes": ["A learned potential took the relaxation's first steps, and DFT finished it. No distortion of lower symmetry was looked for, except any that an order of spins or orbitals brings, so the crystal may be unstable against one.", "The hull is built from a list of measured and predicted phases of these elements, in the same method. Most of those were relaxed by a learned potential and then loosely by DFT, which in a few left the potential's cell as it was.", "In our tests the cohesive energies of 22 transition metals missed by 0.4 eV per atom on average, and a compound carries its elements' errors in proportion.", "The states at the Fermi level are averaged over about 0.1 eV.", "A label such as Zr1 counts that element's sites, in the structure's order.", "The formation energy is relative to ω-Zr (lower in r²SCAN than its usual form), ferromagnetic bcc Fe and fcc Cu.", "Our list of phases has no other structure of this formula, so none was compared.", "r²SCAN puts the magnetic metals Cr, Fe and Co too low in energy beside many of their compounds, so one that has been made can seem unstable, most of all where that element is among its competing phases. In our tests, the formation energies of CoSb, Co₂P, Zr₂Co, HfCo₂, FeGe, FeSi and Cr₃Si lay about 0.1 to 0.2 eV per atom above measured ones, but those of Pt's alloys with Cr or Fe (CrPt₃, FePt, FePt₃ and Fe₃Pt) lay about as far below.", "r²SCAN can give a metal moments that are too large, or that the real one lacks, and can choose the wrong order."], "values": {"formation_energy_eV_per_atom": -0.025, "energy_above_hull_meV_per_atom": 61, "cohesive_energy_eV_per_atom": 5.36, "band_gap_eV": 0.0, "states_at_fermi_level_per_eV_per_atom": 0.7, "unenhanced_sommerfeld_coefficient_mJ_per_K2_per_mol_of_atoms": 1.64, "density_g_per_cm3": 6.95, "volume_Å3_per_atom": 19.91, "magnetic_order": "antiferromagnetic", "kind_of_order_is_decided_in_this_method": true, "net_moment_μB_per_formula_unit": 0.0, "dimensions_of_bonding": 3, "is_polar": false, "nearest_neighbours_Å": {"Zr–Cu": 2.81, "Zr–Fe": 2.81, "Zr–Zr": 3.14}, "neighbours": {"Zr1": "12 Zr (4 at 3.14, 4 at 3.18 and 4 at 3.24 Å) [cuboctahedron]", "Zr2": "2 Fe at 2.81 Å, 2 Cu at 2.81 Å and 9 Zr at 3.14 to 3.25 Å", "Fe": "8 Zr at 2.81 Å and 4 Cu at 3.24 Å", "Cu": "8 Zr at 2.81 Å and 4 Fe at 3.24 Å"}, "lowest_mixture_of_other_formulas": [{"formula": "Zr", "share_of_atoms": 0.438}, {"formula": "Zr2Cu", "space_group": "I4/mmm", "share_of_atoms": 0.375, "formation_energy_eV_per_atom": -0.128, "structure_is_from": "the Materials Project"}, {"formula": "ZrFe2", "space_group": "Fd-3m", "share_of_atoms": 0.188, "formation_energy_eV_per_atom": -0.199, "structure_is_from": "the Materials Project"}], "energy_above_that_mixture_meV_per_atom": 61}, "structure": {"cell": {"a": 4.577, "c": 15.212}, "sites": [["Zr", "4e", 0, 0, 0.2483], ["Zr", "8g", 0, 0.5, 0.1069], ["Fe", "2a", 0, 0, 0], ["Cu", "2b", 0, 0, 0.5]], "relaxed_in": "r²SCAN", "before_relaxation": {"source": "a calculated one from the Alexandria database", "space_group": "I4/mmm", "cell": {"a": 4.588, "c": 15.142}, "sites": [["Zr", "4e", 0, 0, 0.2493], ["Zr", "8g", 0, 0.5, 0.1066], ["Fe", "2a", 0, 0, 0], ["Cu", "2b", 0, 0, 0.5]]}}, "notes_on_the_results": {"notes": ["The relaxed crystal is itself among the listed phases, one from Alexandria."]}, "run_times": {"relaxation_and_ground_state": ["The learned potential PET-OMat, first guess at the structure, which DFT may not use (8 atoms): 12 s on 4 vCPUs (AMD EPYC).", "r²SCAN single point, 8 runs: from 8 s (8 atoms, 288 k-points, light settings) to 45 s (16 atoms, 144 k-points, spin-polarised, light settings) on 4 vCPUs (AMD EPYC), summing to 2.9 min.", "r²SCAN single point, 6 runs (16 atoms, spin-polarised): from 15 s (128 k-points, light settings) to 37 s (288 k-points) on 16 vCPUs (AMD EPYC), summing to 2.2 min.", "r²SCAN relaxation, 3 runs (spin-polarised): from 11 s (8 atoms, 243 k-points, 5 steps) to 53 s (16 atoms, 288 k-points, 4 steps) on 16 vCPUs (AMD EPYC), summing to 92 s.", "r²SCAN single point with band energies (16 atoms, 288 k-points, bands at 133 k-points, spin-polarised): 55 s on 16 vCPUs (AMD EPYC).", "Together these used 87 vCPU-minutes."]}}